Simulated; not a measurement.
{"material": "FeAl on AlGaAs₂(001)", "family": "semiconductors under one contact", "design": {"semiconductor": "AlGaAs2", "face": "(001)", "contact": "FeAl"}, "method": "Our DFT code. The contact is strained by up to 7% to fit the semiconductor's face, in up to eight orientations. For each, the learned potential PET-MAD searches where the two crystals end and how their outer atoms lie. Cells are ranked by its interface energy plus its energy for straining 1 nm of the contact. The lowest four, of those within 0.4 J/m² of the lowest, are relaxed in r²SCAN with PAW at 480 eV. Each alternates semiconductor and contact, with no vacuum and two interfaces, which are searched separately. Unless the face is polar, its barrier is the mean of the two. The electrostatic potential in the semiconductor's middle places the bulk's HSE06 band edges against r²SCAN's Fermi level, and the result is the mean over the cells. A cell's k-mesh is shifted to leave out the zone's centre and its other high-symmetry points, so that r²SCAN's narrow gap holds the Fermi level back less. VASP supplied the edges' small steps from the k-mesh to the true extrema, and the valence edge's rise by spin–orbit coupling.", "check_against_measurements": {"summary": "The calculated electron barriers were compared with 84 published values, for cleanly laid metals and a few silicides on 16 semiconductors, and their difference between two semiconductors under one contact was 0.42 eV off (root mean square), or 0.38 eV without two partly finished cases. Diamond, SiC, GaN and ZnO were then set aside, as their barriers had been 0.6 to 1.2 eV off in separate checks of changing the contact, and on the other eleven it was 0.30 eV off, against 0.58 eV for predicting none, with barriers that were 0.16 eV too low on average, and nearly 0.4 eV on ZnS, ZnTe and CdTe. The difference between two contacts on one III–V crystal was worse than predicting none, and so was that between two nitrides or other such compounds on Si or Ge. On Ge, counting a later comparison, six of the seven contacts that were calculated under 0.35 eV measure 0.49 to 0.60. The ordered alloys, InAs, GaSb, AlSb, AlP, BP, BAs, BeTe, CdSe, the polar faces of CdS, compound contacts on any of these but Si and Ge, hole barriers, interface energies and the effect of changing the face are unchecked.", "properties": {"electron barrier": {"bar": "missed, with an error in a change of 0.42 eV, against a bar of 0.40 and 1.50 for predicting no change, once two partly finished cases are counted", "least_change_taken_as_resolved": "0.45 eV"}}, "failed": {"a barrier's change between two contacts on one III–V crystal": "an error in a change of 0.22 eV, against a bar of 0.40 and 0.17 for predicting no change", "a barrier's change between two nitrides or other such compounds on Si or Ge": "an error in a change of 0.36 eV, against a bar of 0.40 and 0.26 for predicting no change"}}, "no_result": "4 of its 4 cells gave no result, as their electrons didn't reach self-consistency, their distances or energies were impossible, or their runs were lost.", "run_times": ["structure search with the learned potential PET-MAD, 5 runs (110 to 224 atoms): 574 to 1,009 s each on 16 vCPUs (AMD EPYC)."]}